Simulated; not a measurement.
{"formula": "SrGa4O7", "space_group": "C2/c", "property": "a calculation that gave no result", "of": {"calculation": "a search for hops corrected by DFT", "settings": {"ion": "O", "by": "vacancy", "directions": 1}}, "method": {"name": "a search for hops corrected by DFT, for the crystal as relaxed in r²SCAN", "program": "UPET 0.3.1, and the DFT code"}, "notes": ["The remaining notes are on the crystal's structure and ground state.", "The gap in r²SCAN is typically 20 to 30% too narrow, by our tests."], "structure": {"cell": {"a": 13.488, "b": 9.215, "c": 5.713, "beta": 105.82}, "sites": [["Sr", "4e", 0, 0.1867, 0.25], ["Ga", "8f", 0.1195, 0.4396, 0.7596], ["Ga", "8f", 0.1684, 0.0881, 0.797], ["O", "4e", 0, 0.4651, 0.25], ["O", "8f", 0.1162, 0.0455, 0.0528], ["O", "8f", 0.1205, 0.2576, 0.6466], ["O", "8f", 0.1887, 0.4375, 0.0947]], "relaxed_in": "r²SCAN", "starting_structure": "a measured one from the Crystallography Open Database"}, "ground_state": {"method": "r²SCAN", "program": "dft", "energy_above_hull_meV_per_atom": 4, "magnetic_order": "none"}, "notes_on_the_results": {"notes": ["No barrier is given for O by vacancies, since DFT didn't settle the saddle in 10 steps from the learned potential's structure. The search ran in the learned potential PET-OMat, in a supercell of 48 atoms that repeats every 8.9 Å, with the crystal's lattice held. The vacancy is made by removing O²⁻, against a uniform background charge. As the potential relaxes it in this supercell, without DFT, the vacancy is lowest at O3. It is 0.02 eV higher at O1, 0.43 eV higher at O2 and 0.62 eV higher at O4. In r²SCAN, O1 is the lowest, and O2 is 0.02 eV higher, O3 is 0.29 eV higher and O4 is 0.39 eV higher. As DFT relaxed O3, an atom moved 0.9 Å, so its energy may be another form's. As DFT relaxed O2, an atom moved 0.9 Å, so its energy may be another form's. As DFT relaxed O4, an atom moved 0.8 Å, so its energy may be another form's. Energies are counted from the vacancy's lowest form, and the potential's values, in the same supercell, are in brackets. Those come from structures that the potential relaxed and DFT didn't. The vacancy's hops calculated in r²SCAN are one from O1 to O1, of 2.93 Å in the bc plane, with its saddle at 0.65 eV (2.75); one from O3 to O3, of 3.75 Å along [1 0 −1], at 1.87 eV (2.82); one from O1 to O3, of 3.07 Å, at 1.93 eV (2.79). DFT's steps broke off before they had settled the saddle at 1.93 eV and the saddle at 1.87 eV, so each of those energies is only the last step's, and is no result. The potential's own energies, on structures that it relaxed and DFT didn't, give 2.75 eV in this supercell. Taken as they stand, DFT's give a path along c at 0.65 eV. That figure comes from a run that broke down, so it is no result. Within one search, any second potential only recalculates the energies, with no atom moved, and its figures aren't given here."]}, "run_times": {"this_calculation": ["The learned potential PET-MAD, relaxations and nudged elastic bands for a vacancy's hops (47 atoms, at least 20 paths, minima and saddles relaxed again with 287 atoms): 44 min on 16 vCPUs (AMD EPYC).", "The learned potential PET-OMat, relaxations and nudged elastic bands for a vacancy's hops (47 atoms, at least 19 paths, minima and saddles relaxed again with 287 atoms): 29 min on 16 vCPUs (AMD EPYC).", "The learned potential PET-OMat, finite-difference Hessian to precondition DFT's steps, 7 runs (47 atoms): 26 to 28 s each on 4 vCPUs (AMD EPYC), summing to 3.1 min.", "r²SCAN single point, 67 runs (47 atoms, 1 k-point, charged cell): 9 to 13 s each on 4 vCPUs (AMD EPYC), summing to 12 min.", "Together these used 20 vCPU-hours."]}}